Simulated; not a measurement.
{"formula": "Y3Sc4", "space_group": "Immm", "property": "altermagnetism and spin splitting", "method": {"name": "r²SCAN", "program": "dft", "known_error": "Its classing of a given order agreed with a second analysis for all 137 antiferromagnets in our tests, so it is as sure as the calculated order and structure."}, "caution": "The crystal's structure or ground state is in some doubt; see the notes after the results.", "structure": {"cell": {"a": 3.48, "b": 4.666, "c": 24.693}, "sites": [["Y", "2a", 0, 0, 0], ["Y", "4i", 0, 0, 0.1445], ["Sc", "4i", 0, 0, 0.2817], ["Sc", "4i", 0, 0, 0.4281]], "relaxed_in": "r²SCAN", "starting_structure": "a calculated one from the Alexandria database"}, "values": {"is_altermagnet": false, "largest_spin_moment_within_a_sphere_μB": 0.49}, "ground_state": {"method": "r²SCAN", "program": "dft", "energy_above_hull_meV_per_atom": 98, "magnetic_order": "antiferromagnetic"}, "notes_on_the_results": {"notes": ["In the calculated order, spins are opposed in half of the Sc1–Sc1 pairs at 3.30 Å and in none at 3.48 Å. An element's sites are numbered as they come in the structure. The real crystal's pattern can be another.", "It isn't an altermagnet, since a translation takes one spin's atoms to the other's, which makes the two spins' bands the same at every k-point. None of the orders that were searched is one.", "The remaining notes are on the crystal's structure and ground state.", "DFT often gives a metal weak moments that the real one lacks, so this one's may not be real."]}}